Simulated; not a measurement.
{"formula": "CdO", "space_group": "Fm-3m", "property": "effective masses", "method": {"name": "HSE06 with spin–orbit coupling for the holes and without phonons, as the bare bands' conductivity masses, averaged over each edge's carriers at 300 K", "program": "dft"}, "notes": ["The remaining notes are on the crystal's structure and ground state.", "The gap of an oxide of Zn, Cd, In or tetravalent Sn in r²SCAN is often half the real one."], "caution": "Some of these results are doubtful; see the notes after them.", "structure": {"cell": {"a": 4.706}, "sites": [["Cd", "4a", 0, 0, 0], ["O", "4b", 0.5, 0.5, 0.5]], "relaxed_in": "r²SCAN", "starting_structure": "a measured one from the Crystallography Open Database"}, "values": {"electron_mass_mₑ": 0.17, "electron_density_of_states_mass_mₑ": 0.17, "effective_density_of_conduction_states_at_300_K_per_cm3": 1.7e+18, "hole_mass_mₑ": 0.9, "hole_density_of_states_mass_mₑ": 5.6, "effective_density_of_valence_states_at_300_K_per_cm3": 3.3e+20}, "measured": ["The measured electron mass is 0.21 mₑ, at room temperature, from infrared reflectivity and Hall effect, on epitaxial films (Jefferson et al., Applied Physics Letters, 2008).", "Measured: electron mass 0.3 m_e.", "Measured: electron mass 0.14 m_e.", "Measured: electron mass 0.2 m_e (300 K)."], "ground_state": {"method": "r²SCAN", "program": "dft", "energy_above_hull_meV_per_atom": 0, "magnetic_order": "none"}, "notes_on_the_results": {"notes": ["Electrons at 300 K, from the DFT code's levels in HSE06, without spin–orbit coupling, which in r²SCAN hardly moves the levels near the edge. The sums are on a k-mesh of 442,368 points, which is filled where there are carriers. HSE06's levels were found at 7 distinct points, and give a gap of 0.90 eV. The electrons lie in one valley at Γ.", "Over all their valleys, the conductivity mass is 0.17 mₑ in all directions. The density-of-states mass is 0.17 mₑ, and so the complexity factor is 1.0, which is that mass over the conductivity mass's harmonic mean in all three directions, both unrounded, to the power 3/2. Among the calculated states within 0.1 eV of the edge, the next band lies at least 14.99 eV higher at the same wavevector.", "Holes at 300 K, from the DFT code's levels in HSE06, with spin–orbit coupling. The sums are on a k-mesh of 42,592 points, which is filled where there are carriers. HSE06's levels were found at 292 distinct points, and give a gap of 0.88 eV. The holes lie in four valleys at L.", "Over all their valleys, the conductivity mass is 0.90 mₑ in all directions. The density-of-states mass is 5.58 mₑ, and so the complexity factor is 15.4, which is that mass over the conductivity mass's harmonic mean in all three directions, both unrounded, to the power 3/2. Among the calculated states within 0.1 eV of the edge, the next band lies at least 0.02 eV lower at the same wavevector.", "The remaining notes are on the crystal's structure and ground state.", "Learned potentials relaxed some other structures of this formula and put them higher, and DFT didn't calculate them, so one may still be lower."], "on_the_method": {"known_error": "We have no test on so narrow a gap, and in our tests on 15 crystals without moments and with gaps over 1 eV, HSE06's electron masses were typically 10% from the measured ones, while holes' are less sure."}}, "run_times": {"this_property": ["HSE06 single point (2 atoms, 8×8×8 k-mesh): 4 s on 16 vCPUs (Intel Xeon).", "r²SCAN single point with band energies, 9 runs (2 atoms, 6×6×6 k-mesh): from 1 s to 1 s (both of those: bands at 66 k-points) on 4 vCPUs (Intel Xeon), summing to 9 s.", "r²SCAN+SOC single point with band energies, 8 runs (2 atoms, 6×6×6 k-mesh): from 2 s (bands at 12 k-points) to 5 s (bands at 66 k-points) on 4 vCPUs (Intel Xeon), summing to 28 s.", "HSE06 single point with band energies, 2 runs (2 atoms, 8×8×8 k-mesh): 5 s (bands at 2 k-points) and 9 s (bands at 6 k-points) on 16 vCPUs (Intel Xeon).", "HSE06+SOC single point with band energies, 10 runs (2 atoms, 7×7×7 k-mesh): from 15 s (bands at 2 k-points) to 4.4 min (bands at 75 k-points) on 16 vCPUs (Intel Xeon), summing to 17 min.", "Together these used 4.6 vCPU-hours."]}}